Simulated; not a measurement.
{"formula": "InSe3", "space_group": "P1", "property": "piezoelectric response", "method": {"name": "r²SCAN+rVV10, from the Berry phases and stresses of strained cells, the Born charges and the vibrations at Γ, at 0 K, with the response to a field in r²SCAN", "program": "dft", "known_error": "In our tests of r²SCAN on three crystals like wurtzite, d₃₃ was 2 to 20% from the measured one, and a soft crystal's coefficients, or those whose electrons' and atoms' parts largely cancel, can be much further off."}, "notes": ["The coefficients are the independent ones of one domain, in Voigt's notation, with x along a and y in the plane of a and b. e is for a held strain, and d for a free crystal. Both change sign in the inverted crystal."], "caution": "The crystal's structure or ground state is in some doubt; see the notes after the results.", "values": {"largest_longitudinal_e_C_per_m2": 0.59, "largest_longitudinal_d_pC_per_N": null, "largest_shear_d_pC_per_N": null, "size_of_hydrostatic_d_pC_per_N": null, "largest_longitudinal_g_mV_m_per_N": null, "largest_thickness_coupling_k2_percent": 9.8, "largest_shear_thickness_coupling_k2_percent": 10.7, "largest_clamped_film_e31f_C_per_m2": 0.64, "largest_harvesting_figure_GPa": 4.2, "e_C_per_m2": {"e11": 0.46, "e12": -0.18, "e13": -0.17, "e14": 0.04, "e15": -0.05, "e16": -0.07, "e21": -0.16, "e22": 0.07, "e23": 0.55, "e24": -0.08, "e25": 0.09, "e26": -0.02, "e31": -0.05, "e32": 0.06, "e33": 0.28, "e34": 0.28, "e35": 0.11, "e36": 0.06}, "d_pC_per_N": null}, "structure": {"cell": {"a": 3.958, "b": 7.091, "c": 8.586, "alpha": 71.81, "beta": 88.46, "gamma": 80.68}, "sites": [["In", "1a", 0, 0, 0], ["In", "1a", 0.4626, 0.276, 0.6024], ["Se", "1a", 0.033, 0.3248, 0.2339], ["Se", "1a", 0.3261, 0.5425, 0.3147], ["Se", "1a", 0.4531, 0.0375, 0.2218], ["Se", "1a", 0.5684, 0.7863, 0.912], ["Se", "1a", 0.5727, 0.9018, 0.621], ["Se", "1a", 0.9267, 0.3548, 0.7749]], "relaxed_in": "r²SCAN+rVV10", "starting_structure": "a calculated one from the Alexandria database"}, "ground_state": {"method": "r²SCAN+rVV10", "program": "dft", "energy_above_hull_meV_per_atom": 84, "magnetic_order": "none"}, "notes_on_the_results": {"notes": ["Elastic constants, with the atoms free and no field: C₁₁ = 65.5, C₁₂ = 7.1, C₁₃ = 10.0, C₂₂ = 33.2, C₂₃ = 7.1, C₃₃ = 44.5, C₄₄ = 6.5, C₅₅ = 6.7 and C₆₆ = 1.4 GPa, among others.", "The longitudinal e is largest in size along (x, y, z) = (0.07, 0.47, 0.88), at +0.59 C/m². Of that, +0.06 comes from the electrons with the atoms held, and +0.53 from the atoms' shifts.", "A plate's most nearly longitudinal thickness vibration has a coupling k² of up to 9.8%, with the plate's normal along (x, y, z) = (0.00, 0.66, 0.75). Along it, the static permittivity with the cell held is 13.5, and the stiffness against stretching is 24 GPa. A shear thickness vibration's k² is up to 10.7%, with the normal along (x, y, z) = (−0.36, 0.79, 0.50). Its motion is along (x, y, z) = (0.70, −0.03, 0.71), with an e of 0.37 C/m² in size and a stiffness at zero field of 8.9 GPa. The static permittivity along that normal is 14.6.", "In a film that its substrate holds in the plane, the transverse coefficient e₃₁,f, which is the charge on its faces for a stretch in the plane, is up to 0.64 C/m² in size, with the film's normal along (x, y, z) = (−0.50, 0.85, 0.16). With that normal, e₃₁,f is +0.64 C/m² for a stretch along (x, y, z) = (0.21, −0.06, 0.98), against +0.07 for one across that. Of the +0.64, +0.19 comes from the electrons with the atoms held, and +0.45 from the atoms' shifts. The harvesting figure e₃₁,f²/ε is up to 4.2 GPa, with the normal along (x, y, z) = (0.10, 0.99, 0.07), where e₃₁,f is 0.59 C/m² in size and the film's relative permittivity is 9.6.", "The strain coefficients d are too unsure to count one by one, since together they would change by more than a quarter with C₁₁, C₂₂, … C₆₆ each 1 GPa stiffer and the vibrations stiffer by their likely error. Most of that change comes from the elastic constants. So stiffened, the largest longitudinal d would be 25.3 pC/N, a plate's largest voltage coefficient g would be 215 mV m/N and the largest shear coefficient would be 54.3 pC/N. The hydrostatic coefficient is too unsure to count as a result, since a small error in the forces would change it by more than a quarter.", "Those oversensitive figures came out as follows: the largest longitudinal d 40.0 pC/N, a plate's largest g 359.1 mV m/N, the largest shear coefficient 119.0 pC/N and the hydrostatic coefficient 15.3 pC/N.", "The remaining notes are on the crystal's structure and ground state.", "Another structure of this formula, one from Alexandria in space group P1 too but with its atoms arranged differently, lies 22 meV per atom below the crystal.", "In r²SCAN+rVV10, a gap as narrow as this crystal's is often half the real one, or less."]}, "run_times": {"this_property": ["r²SCAN+rVV10 finite-difference Γ-point phonons with their ground state (8 atoms, 192 k-points): 5.6 min on 16 vCPUs (AMD EPYC).", "r²SCAN DFPT permittivity and Born charges with their ground state (8 atoms, 192 k-points, 624-point k-mesh for the density and further k-points of its own for the field's response): 5.5 min on 16 vCPUs (AMD EPYC).", "r²SCAN+rVV10 single point with Berry-phase polarisation, 13 runs (8 atoms, 504 k-points): 29 to 42 s each on 16 vCPUs, summing to 7.5 min.", "Together these used 4.9 vCPU-hours."]}}